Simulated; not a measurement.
{"reaction": "[Ti(H₂O)₆]³⁺ + C₄H₄O₆²⁻ ⇌ [Ti(C₄H₄O₆)(H₂O)₄]⁺ + 2 H₂O", "what": "Binding of C₄H₄O₆²⁻, to give Ti(III) with 1 × L-tartrate, at a net charge of +1", "ligand": {"name": "L-tartrate", "as_a_neutral_molecule": "C₄H₆O₆", "SMILES_without_its_movable_protons,_and_with_its_donors_numbered": "[O-:2]C(=[O:3])[C@H]([O-:1])[C@@H]([O-:6])C([O-:4])=[O:5]"}, "about": "An equilibrium in water at 25 °C and infinite dilution, of the sort that decides what wet etches, cleans and polishes dissolve and keep in solution. A complex here has one central atom, and is given in its lowest form found, with whatever number of bound waters that has. Ions and ligands are crossed to fill series, so many of these species would really precipitate, polymerise or react further, or form too slowly to be seen, and none of that is considered.", "series": ["Binding of C₄H₄O₆²⁻, to give M(III) with 1 × L-tartrate, at a net charge of +1", "Binding of L, with a charge of −2, to give Ti(III) with 1 × L, at a net charge of +1", "Binding of C₄H₄O₆²⁻, to give Ti(III) with n × L-tartrate, at a net charge of +3 − 2n"], "method": {"solvent": "There are two models of the water, both inside a continuum. The fuller one gives each solute 12 explicit outer waters, beyond any that are bound to its centre. The other has no outer waters. The continuum has no hydrogen bonds, and hydrates small or highly charged ions too weakly, so without outer waters a reaction that neutralises charge is often too favourable by many powers of ten.", "structures": "The learned potential OrbMol-v2, with a cheap continuum and corrections from DFT, searched the number of bound waters, the donors, the protons' places, the shape and the conformation. The lowest forms were then relaxed in B3LYP-D4 by PySCF, in C-PCM water with SMD's radii, with def2-SVP on H to F, def2-TZVP on heavier atoms (less the main groups' f functions), and diffuse functions on N, chalcogens and halogens. They were ranked by their free energy in ωB97M-V, the main method, less 8 kJ/mol for each bound water, which is our estimate of its gain from outer waters. The lowest was given outer waters, as were any close second and any likely form with one or two more bound waters, which may last only among outer ones. The lowest of those was then taken, by that method and the potential's vibrations, or by DFT's own where those were in doubt. It's used in every method. The model with no outer waters uses the form from which that cluster was begun, which needn't be its own lowest. Except under its clusters, a species is described below as it is with no outer waters.", "outer_waters": "The learned potential searched about 250 arrangements of the outer waters on that form, and B3LYP-D4 relaxed the whole of the likeliest cluster in which the solute keeps its protons and ligands. Its vibrations are from one-sided differences of DFT's forces, less the potential's estimate of their anharmonic error. A solute X has the chemical potential of X(H₂O)₁₂, less that of (H₂O)₁₂ at a twelfth of the liquid's concentration. One minimum so stands for the liquid's many arrangements. Bound waters may come off as it relaxes, which leaves more than 12 outer ones, and those further ones are subtracted at water's own chemical potential. The solute's conformation isn't searched again among the waters, so it may keep an inner hydrogen bond that they would really open. A free ligand, or an ion with only water's ligands, usually has the mean of two or three independent searches. Any CCSD(T) value with outer waters is ωB97M-V's, plus what CCSD(T) changes in the reaction without them, in which each proton is for this counted as H₃O⁺ less H₂O. There is none if a species has another form among the waters.", "free_energies": "All methods share the terms for nuclear motion: a rigid rotor with B3LYP-D4's unscaled harmonic vibrations, from differences of its forces, with Grimme's free-rotor entropy for modes under about 100 cm⁻¹. Small imaginary wavenumbers, which waters' nearly free turns often give, count as real. The terms include the spin's multiplicity and the symmetry number, which for a complex and its clusters is that of its donors on the nearest ideal polyhedron, halved if it's chiral and its ligand isn't. A linear complex has the whole molecule's, if that is larger. Other forms, conformers and orbital degeneracy aren't counted. Solutes are at 1 mol/L, and water is the pure liquid.", "stand_ins": "So it searched again, with a closed-shell element standing in for the centre, for the outer waters of [Ti(H₂O)₆]³⁺, and for the outer waters of [Ti(C₄H₄O₆)(H₂O)₄]⁺. DFT relaxed both results with the real element, and the second was taken if it was clearly lower or a new form.", "energies": "Final energies are single points by PySCF, in the def2-TZVPD basis with density fitting, in SMD's continuum of water at 25 °C, with SMD18's radii for Br and I and at least 2 Å for each metal. Elements past Kr have def2's scalar-relativistic core potentials, and there is no other relativity, no spin–orbit coupling and no counterpoise correction. The second continuum is C-PCM, with 1.2 times the van der Waals radii (1.32 Å for H, and at least 2.4 Å for metals) and no surface tensions. The values in a vacuum are on the same structures. There most ions with two or more negative charges don't bind their last electrons, which only the basis holds in. Open shells are unrestricted. Several fillings of the centre's open shell were tried where its levels lie close.", "water": "With outer waters, a water molecule's chemical potential is the step from (H₂O)₁₂ to (H₂O)₁₃, by the means of about 16 searches of each. Without them, it's that of one molecule in the continuum, at 55.34 mol/L.", "properties": "Charges, spins and Wiberg's bond orders are of ωB97M-V's orbitals in SMD, in intrinsic atomic orbitals that are built on the free atoms' Hartree–Fock orbitals. The frontier levels are that calculation's too, where the lowest empty one is often a diffuse state, and the dipole is about the centre of mass.", "tests": "Of 464 species that were searched again with twice the starts, 13 came out over 14 kJ/mol lower with outer waters, which is 2.5 powers of ten in a constant, and 13 as much higher. The largest fall was 25 kJ/mol. Of 925 searches of outer waters on ions that had several, 1 ended over 25 kJ/mol above their middle one, or the lower of two. Such a stray is left out, but wouldn't be noticed in a complex with a ligand, which nearly always has only one. In 189 reactions with no outer waters, ωB97M-V/def2-QZVPPD was 2.9 kJ/mol from the main method on average (4.2% of their free energies' mean size). In 189 reactions with no outer waters, ωB97M-V by Psi4 was 0.9 kJ/mol from the main method on average (1.3% of their free energies' mean size).", "runs": "The runs below include those on rival forms, whose warnings needn't apply to the forms that are used."}, "results": [{"model": "with 12 outer waters", "equation": "[Ti(H₂O)₆]³⁺ + C₄H₄O₆²⁻ ⇌ [Ti(C₄H₄O₆)(H₂O)₄]⁺ + 2 H₂O", "known_error": "Against 553 binding constants that were measured, or follow from measured constants, ωB97M-V's values with 12 outer waters were 2.5 powers of ten off on average (50% of their mean size), with a mean error of +1.8. The other methods' average misses were: PBE0-D3(BJ) 3.3, r²SCAN-D4 2.9, CCSD(T) 2.5 (on 131). Between like-charged cases that differ only in the ion or the ligand, the 2741 changes were off by 67% of their measured mean size, and 92% of the 1754 of a power of ten or more had the right sign. Within one oxidation state, the 2708 changes were off by 67% of their measured mean size, and 92% of the 1736 of a power of ten or more had the right sign. The check of ωB97M-V, whose marks were 2 powers of ten, 50% and 85%, was missed. For the 80 with a ligand that we class, like this one, as binding by three or more donors, the mean error was +6.2, with a standard deviation of 4.0. For the 22 with this case's charges, the mean error was +1.6, with a standard deviation of 1.7. For the 13 with this ligand, the mean error was +1.7, with a standard deviation of 2.1. Too few have this ion to give an error for those.", "scatter": "Independent searches of one solute's outer waters scatter by about 6 kJ/mol, which here is a standard deviation of about 1.4 in the value.", "log₁₀ K of binding": {"ωB97M-V": 7.9, "PBE0-D3(BJ)": 10.1, "r²SCAN-D4": 9.9}, "agreement": "The 3 methods agree in sign, and span 2.2, or 28% of ωB97M-V's value. They share the structures and the model of the water, whose errors aren't in that spread."}, {"model": "with no outer waters", "equation": "[Ti(H₂O)₆]³⁺ + C₄H₄O₆²⁻ ⇌ [Ti(C₄H₄O₆)(H₂O)₄]⁺ + 2 H₂O", "known_error": "Against 553 binding constants that were measured, or follow from measured constants, ωB97M-V's values with no outer waters were 9.3 powers of ten off on average (185% of their mean size), with a mean error of +9.3. The other methods' average misses were: PBE0-D3(BJ) 10.0, r²SCAN-D4 10.1, LC-ωPBE-D3(BJ) 10.4, CCSD(T) 9.1 (on 188). Between like-charged cases that differ only in the ion or the ligand, the 2741 changes were off by 121% of their measured mean size, and 93% of the 1754 of a power of ten or more had the right sign. Within one oxidation state, the 2708 changes were off by 120% of their measured mean size, and 93% of the 1736 of a power of ten or more had the right sign. The check of ωB97M-V, whose marks were 2 powers of ten, 50% and 85%, was missed. For the 80 with a ligand that we class, like this one, as binding by three or more donors, the mean error was +16.8, with a standard deviation of 9.9. For the 22 with this case's charges, the mean error was +14.4, with a standard deviation of 6.3. For the 13 with this ligand, the mean error was +6.7, with a standard deviation of 3.4. Too few have this ion to give an error for those.", "log₁₀ K of binding": {"ωB97M-V": 20.4, "PBE0-D3(BJ)": 21.2, "r²SCAN-D4": 21.9, "LC-ωPBE-D3(BJ)": 20.7}, "agreement": "The 4 methods agree in sign, and span 1.5, or 7% of ωB97M-V's value. They share the structures and the model of the water, whose errors aren't in that spread.", "in_another_continuum": {"ωB97M-V in C-PCM": 32.4}}], "free_energy's_parts_kJ_per_mol": {"ωB97M-V energy in a vacuum": -2294.4, "ωB97M-V SMD solvation": 2182.4, "B3LYP-D4 nuclear motion, with spin and symmetry": -4.2, "total with no outer waters": -116.2, "ωB97M-V change to the model with outer waters": 71.0, "total with 12 outer waters": -45.2}, "species": [{"species": "[Ti(H₂O)₆]³⁺", "spin": "doublet", "spins_tried": ["doublet"], "ωB97M-V_⟨S²⟩": 0.751, "coordination_number": 6, "shape": "octahedral", "bonds_to_the_centre": [{"donor": "H₂O", "B3LYP-D4_lengths_Å": [2.049, 2.05, 2.05, 2.051, 2.058, 2.061], "ωB97M-V_bond_orders": [0.42, 0.42, 0.42, 0.42, 0.42, 0.42]}], "ωB97M-V_charges_e": {"Ti": 1.53, "H₂O, on average": 0.25}, "ωB97M-V_spin_on_the_centre": 0.99, "most_positive_proton": {"on": "O", "ωB97M-V_charge_e": 0.458, "B3LYP-D4_bond_length_Å": 0.973}, "ωB97M-V_levels_eV": {"highest filled": -10.042, "lowest empty": -0.329}, "ωB97M-V_dipole_D": 1.3, "ωB97M-V_SMD_solvation_energy_kJ_per_mol": -1933.4, "B3LYP-D4_zero_point_energy_kJ_per_mol": 383.9, "symmetry_number": 24, "searched": {"relaxations by the learned potential": 396, "constitutions ranked by DFT": 10, "forms that DFT began to relax": 12}, "other_forms": [{"form": "[Ti(H₂O)₇]³⁺", "spin": "doublet", "shape": "capped trigonal prismatic", "donors": {"H₂O": 7}, "free_energy_above_it_with_no_outer_waters_kJ_per_mol": {"ωB97M-V": 19.2, "PBE0-D3(BJ)": 24.2, "r²SCAN-D4": 16.5, "LC-ωPBE-D3(BJ)": 26.6}}], "forms_compared_with_outer_waters": {"about": "Each is from its own search, and as DFT left it. Their free energies are by ωB97M-V and the learned potential's vibrations, and are unsure by about 10 kJ/mol. ", "forms": [{"form": "[Ti(H₂O)₆]³⁺", "spin": "doublet", "shape": "octahedral", "donors": {"H₂O": 6}, "free_energy_kJ_per_mol": 0}, {"form": "[Ti(H₂O)₇]³⁺", "spin": "doublet", "shape": "capped trigonal prismatic", "donors": {"H₂O": 7}, "free_energy_kJ_per_mol": 13}]}, "its_clusters_with_outer_waters": [{"hydrogen_bonds_given_to_the_outer_waters": 11, "hydrogen_bonds_taken_from_them": 0, "ωB97M-V_charge_on_them_e": 0.97, "B3LYP-D4_bonds_to_the_centre_Å": {"H₂O": [2.027, 2.053, 2.065, 2.067, 2.072, 2.082]}, "ωB97M-V_chemical_potential_less_that_with_no_outer_waters_kJ_per_mol": -77.7}, {"hydrogen_bonds_given_to_the_outer_waters": 12, "hydrogen_bonds_taken_from_them": 2, "ωB97M-V_charge_on_them_e": 0.96, "B3LYP-D4_bonds_to_the_centre_Å": {"H₂O": [2.046, 2.059, 2.069, 2.07, 2.08, 2.103]}, "ωB97M-V_chemical_potential_less_that_with_no_outer_waters_kJ_per_mol": -73.4}]}, {"species": "C₄H₄O₆²⁻", "spin": "singlet", "the_ligands'_movable_protons_are_on": {"alcohol O": 2}, "most_positive_proton": {"on": "O", "ωB97M-V_charge_e": 0.388, "B3LYP-D4_bond_length_Å": 0.979}, "ωB97M-V_most_negative_donor's_charge_e": -0.76, "ωB97M-V_levels_eV": {"highest filled": -9.441, "lowest empty": 1.04}, "ωB97M-V_dipole_D": 1.06, "ωB97M-V_SMD_solvation_energy_kJ_per_mol": -818.2, "B3LYP-D4_zero_point_energy_kJ_per_mol": 233.3, "symmetry_number": 2, "searched": {"relaxations by the learned potential": 220, "constitutions ranked by DFT": 2, "forms that DFT began to relax": 2}, "its_clusters_with_outer_waters": [{"hydrogen_bonds_given_to_the_outer_waters": 0, "hydrogen_bonds_taken_from_them": 10, "ωB97M-V_charge_on_them_e": -0.6, "ωB97M-V_chemical_potential_less_that_with_no_outer_waters_kJ_per_mol": -13.2}, {"hydrogen_bonds_given_to_the_outer_waters": 0, "hydrogen_bonds_taken_from_them": 9, "ωB97M-V_charge_on_them_e": -0.59, "ωB97M-V_chemical_potential_less_that_with_no_outer_waters_kJ_per_mol": -13.2}, {"hydrogen_bonds_given_to_the_outer_waters": 0, "hydrogen_bonds_taken_from_them": 9, "ωB97M-V_charge_on_them_e": -0.6, "ωB97M-V_chemical_potential_less_that_with_no_outer_waters_kJ_per_mol": -10.6}]}, {"species": "[Ti(C₄H₄O₆)(H₂O)₄]⁺", "spin": "doublet", "spins_tried": ["doublet"], "ωB97M-V_⟨S²⟩": 0.752, "coordination_number": 6, "shape": "octahedral", "opposite_each_other": ["H₂O and H₂O", "H₂O and alcohol O of C₄H₄O₆", "H₂O and carboxyl O of C₄H₄O₆"], "bonds_to_the_centre": [{"donor": "alcohol O of C₄H₄O₆", "B3LYP-D4_lengths_Å": [1.864], "ωB97M-V_bond_orders": [0.88]}, {"donor": "carboxyl O of C₄H₄O₆", "B3LYP-D4_lengths_Å": [2.075], "ωB97M-V_bond_orders": [0.41]}, {"donor": "H₂O", "B3LYP-D4_lengths_Å": [2.101, 2.103, 2.141, 2.147], "ωB97M-V_bond_orders": [0.36, 0.35, 0.32, 0.3]}], "ωB97M-V_charges_e": {"Ti": 1.4, "C₄H₄O₆": -1.11, "H₂O, on average": 0.18}, "ωB97M-V_spin_on_the_centre": 0.99, "the_ligands'_movable_protons_are_on": {"alcohol O": 1, "carboxyl O": 1}, "most_positive_proton": {"on": "O", "ωB97M-V_charge_e": 0.445, "B3LYP-D4_bond_length_Å": 0.971}, "ωB97M-V_levels_eV": {"highest filled": -8.48, "lowest empty": 0.408}, "ωB97M-V_dipole_D": 24.77, "ωB97M-V_SMD_solvation_energy_kJ_per_mol": -507.7, "B3LYP-D4_zero_point_energy_kJ_per_mol": 501.0, "symmetry_number": 1, "searched": {"relaxations by the learned potential": 264, "constitutions ranked by DFT": 32, "forms that DFT began to relax": 9}, "other_forms": [{"form": "[Ti(C₄H₄O₆)(H₂O)₅]⁺", "spin": "doublet", "shape": "pentagonal bipyramidal", "donors": {"carboxyl O of C₄H₄O₆": 1, "alcohol O of C₄H₄O₆": 1, "H₂O": 5}, "the_ligands'_movable_protons_are_on": {"alcohol O": 1, "carboxyl O": 1}, "free_energy_above_it_with_no_outer_waters_kJ_per_mol": {"ωB97M-V": 22.7, "PBE0-D3(BJ)": 29.4, "r²SCAN-D4": 21.9, "LC-ωPBE-D3(BJ)": 30.9}}, {"form": "[Ti(C₄H₅O₆)(OH)(H₂O)₄]⁺", "spin": "doublet", "shape": "octahedral", "donors": {"carboxyl O of C₄H₅O₆": 1, "H₂O": 4, "OH": 1}, "the_ligands'_movable_protons_are_on": {"alcohol O": 2, "carboxyl O": 1}, "free_energy_above_it_with_no_outer_waters_kJ_per_mol": {"ωB97M-V": 23.4, "PBE0-D3(BJ)": 23.9, "r²SCAN-D4": 23.3, "LC-ωPBE-D3(BJ)": 27.7}}], "B3LYP-D4_harmonic_wavenumbers_cm⁻¹": "40 51 61 66 81 103 114 125 133 134 142 150 169 182 187 199 207 213 219 229 251 288 301 322 325 355 363 390 404 419 487 528 540 545 568 572 596 603 632 682 700 784 841 878 898 913 994 1077 1137 1196 1218 1247 1294 1327 1346 1372 1385 1563 1574 1579 1607 1659 1782 3057 3110 3389 3582 3740 3744 3747 3780 3791 3818 3823 3826", "B3LYP-D4_atoms_Å": "Ti 0.000 0.000 0.000; O -1.212 1.489 0.788; C -0.996 2.688 0.374; O -1.595 3.700 0.752; C 0.131 2.771 -0.680; O 0.540 1.474 -1.006; C 1.303 3.603 -0.130; O 1.788 3.037 1.083; C 2.427 3.656 -1.169; O 2.279 4.147 -2.270; O 3.581 3.123 -0.794; H -0.261 3.297 -1.568; H 0.958 4.635 0.035; O -0.769 -1.305 1.522; O 1.271 -1.438 -0.860; O -1.556 -0.777 -1.180; O 1.477 0.369 1.506; H 1.685 1.336 1.489; H 1.103 -1.908 -1.694; H -1.230 -2.131 1.302; H -2.495 -0.663 -0.960; H 1.894 3.722 1.761; H 2.326 -0.093 1.415; H -1.481 -1.582 -1.718; H 2.220 -1.516 -0.669; H -0.279 -1.462 2.346; H 3.489 2.794 0.127", "its_clusters_with_outer_waters": [{"hydrogen_bonds_given_to_the_outer_waters": 8, "hydrogen_bonds_taken_from_them": 6, "ωB97M-V_charge_on_them_e": 0.34, "B3LYP-D4_bonds_to_the_centre_Å": {"alcohol O of C₄H₄O₆": [1.895], "carboxyl O of C₄H₄O₆": [2.106], "H₂O": [2.069, 2.086, 2.116, 2.184]}, "ωB97M-V_chemical_potential_less_that_with_no_outer_waters_kJ_per_mol": -35.0}], "the_first_cluster's_B3LYP-D4_atoms_Å": "Ti 0.000 0.000 0.000; O -1.098 1.725 0.504; C -0.664 2.847 0.052; O -1.186 3.952 0.252; C 0.627 2.715 -0.779; O 0.894 1.356 -0.976; C 1.776 3.426 -0.034; O 1.998 2.881 1.252; C 3.074 3.337 -0.838; O 3.179 3.698 -1.990; O 4.107 2.832 -0.166; H 0.475 3.235 -1.741; H 1.526 4.498 0.038; O -1.234 -0.911 1.457; O 1.055 -1.742 -0.451; O -1.364 -0.620 -1.427; O 1.429 0.303 1.624; H 1.713 1.255 1.554; H 0.880 -2.174 -1.330; H -1.092 -1.894 1.509; H -2.359 -0.537 -1.348; H 1.644 3.490 1.974; H 2.241 -0.237 1.466; H -1.117 -1.363 -2.023; H 2.012 -1.781 -0.190; H -1.099 -0.546 2.368; H 3.793 2.636 0.748; O 1.578 -1.343 -4.597; H 2.016 -0.678 -3.999; H 2.299 -1.892 -4.941; O -3.965 -0.243 -1.102; H -3.981 0.273 -0.258; H -4.458 -1.056 -0.914; O 2.616 0.519 -2.947; H 1.973 0.837 -2.269; H 3.428 0.327 -2.434; O 0.043 -2.550 -2.764; H 0.589 -2.187 -3.516; H -0.162 -3.470 -2.986; O 3.438 -1.306 0.640; H 4.031 -0.804 0.026; H 3.998 -1.946 1.104; O 4.803 0.204 -1.169; H 4.820 1.128 -0.855; H 5.713 -0.001 -1.435; O -1.099 3.076 4.067; H -1.842 3.312 3.461; H -0.915 2.123 3.916; O -3.700 1.270 1.194; H -2.741 1.426 1.005; H -3.707 0.653 1.942; O -0.414 0.372 3.691; H -0.246 -0.099 4.521; H 0.433 0.347 3.192; O -3.065 3.876 2.276; H -2.429 3.973 1.526; H -3.545 3.057 2.044; O -0.461 -3.476 1.333; H -1.046 -4.094 0.867; H 0.170 -3.163 0.655; O 1.014 4.422 3.099; H 0.239 3.933 3.496; H 1.625 4.584 3.834"}], "run_times": ["a search by a learned potential (OrbMol-v2, with a cheap continuum), with single points by B3LYP-D4 in C-PCM water in PySCF, 3 runs (3 to 22 atoms): 18 to 247 s each on 8 vCPUs (AMD EPYC).", "relaxation of the likeliest forms by B3LYP-D4 in C-PCM water, in PySCF, 3 runs (14 to 22 atoms): 79 to 1,148 s each on 8 vCPUs (AMD EPYC, Intel Xeon).", "a search by a learned potential (OrbMol-v2, with a cheap continuum), with single points and forces by B3LYP-D4 in C-PCM water in PySCF (22 atoms): 231 s on 8 vCPUs (AMD EPYC).", "relaxation of the likeliest forms by B3LYP-D4 in C-PCM water, in PySCF (3 atoms): 17 s on 4 vCPUs (AMD EPYC).", "vibrations by B3LYP-D4 in C-PCM water, in PySCF (3 atoms): 5 s on 4 vCPUs (AMD EPYC).", "def2-TZVPD single points in PySCF, in four functionals in SMD water, and in ωB97M-V also in C-PCM and a vacuum, 6 runs (3 to 22 atoms): 11 to 626 s each on 4 vCPUs (AMD EPYC, Intel Xeon).", "vibrations by B3LYP-D4 in C-PCM water, in PySCF, 3 runs (14 to 22 atoms): 124 to 582 s each on 16 vCPUs (AMD EPYC, Intel Xeon).", "a search of outer waters by a learned potential (OrbMol-v2, with a cheap continuum), 8 runs (50 to 63 atoms): 927 to 1,781 s each on 32 vCPUs (AMD EPYC).", "relaxation with outer waters by B3LYP-D4 in C-PCM water, in PySCF, 11 runs (50 to 58 atoms): 909 to 2,531 s each on 16 vCPUs (AMD EPYC, Intel Xeon).", "a search of outer waters by a learned potential (OrbMol-v2, with a cheap continuum), with a closed-shell stand-in for the centre, 5 runs (55 to 63 atoms): 1,305 to 2,153 s each on 32 vCPUs (AMD EPYC, Intel Xeon).", "def2-TZVPD single points in PySCF, in three functionals in SMD water, 5 runs (50 to 55 atoms): 1,059 to 2,302 s each on 16 vCPUs (AMD EPYC, Intel Xeon).", "def2-TZVPD single points in PySCF, in three functionals in SMD water, 3 runs (58 to 63 atoms): 938 to 2,998 s each on 32 vCPUs (AMD EPYC, Intel Xeon).", "vibrations with outer waters by B3LYP-D4 in C-PCM water, in PySCF, 18 runs (50 to 63 atoms): 1,319 to 5,703 s each on 32 vCPUs (AMD EPYC, Intel Xeon).", "a search by a learned potential (OrbMol-v2, with a cheap continuum), with single points by B3LYP-D4 in C-PCM water in PySCF (14 atoms): 129 s on 16 vCPUs (AMD EPYC).", "a search by a learned potential (OrbMol-v2, with a cheap continuum), with single points and forces by B3LYP-D4 in C-PCM water in PySCF (33 atoms): 2,934 s on 16 vCPUs (AMD EPYC).", "relaxation of the likeliest forms by B3LYP-D4 in C-PCM water, in PySCF (30 atoms): 3,262 s on 16 vCPUs (AMD EPYC).", "def2-TZVPD single points in PySCF, in four functionals in SMD water, and in ωB97M-V also in C-PCM and a vacuum, 4 runs (27 to 30 atoms): 1,175 to 2,251 s each on 8 vCPUs (AMD EPYC, Intel Xeon).", "vibrations by B3LYP-D4 in C-PCM water, in PySCF, 3 runs (27 to 30 atoms): 968 to 2,533 s each on 32 vCPUs (AMD EPYC).", "relaxation with outer waters by B3LYP-D4 in C-PCM water, in PySCF, 2 runs (63 atoms): 3,003 to 5,877 s each on 32 vCPUs (AMD EPYC)."]}